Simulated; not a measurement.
{"series": "Steps on Ir(111)", "what_changes": "the step's direction", "about": "These values are gathered from the members' own records, and the series may have further members that aren't given here. A pair of members is compared in the methods that have both. The methods disagree on it if two put it in opposite orders, each by more than any stated margin, and it's otherwise too close to tell if one is within that margin. Signs are counted likewise. A percentage is null where the mean size is within the margin. Agreement between methods doesn't show that they're right.", "quantities": [{"quantity": "the step's energy with the widest terraces calculated, in meV/Å", "methods_and_checks": ["Single points in VASP on PBEsol's structures, each stretched to the method's own bulk lattice, at 0 K and with no reconstruction. The slabs are about 18 Å thick, with 0.3 eV of smearing. The method missed our check against eight measured ratios of step energies, with a median error of 14% in r²SCAN+rVV10."], "members": [{"member": "the A step (close-packed, with a square microfacet)", "r²SCAN+rVV10": 270.3, "PBEsol": 268.5, "RPBE": 217.2, "LDA": 277.2}, {"member": "the B step (close-packed, with a triangular microfacet)", "r²SCAN+rVV10": 237.4, "PBEsol": 238.8, "RPBE": 188.1, "LDA": 249.3}, {"member": "the open step along [11-2]", "r²SCAN+rVV10": 298.9, "PBEsol": 302.1, "RPBE": 243.7, "LDA": 312.4}], "agreement": {"margin": 3.0, "all methods": {"on_each_member's_sign": {"agree": 3, "disagree": 0}, "on_each_pair's_order": {"agree": 3, "disagree": 0}}, "PBEsol against r²SCAN+rVV10": {"on_each_member's_sign": {"agree": 3, "disagree": 0}, "on_each_pair's_order": {"agree": 3, "disagree": 0}, "mean_difference": 0.933, "mean_absolute_difference_as_percent_of_the_mean_size": 0.8, "mean_absolute_difference_in_changes_between_members_as_percent_of_their_mean_size": 8.1}, "RPBE against r²SCAN+rVV10": {"on_each_member's_sign": {"agree": 3, "disagree": 0}, "on_each_pair's_order": {"agree": 3, "disagree": 0}, "mean_difference": -52.5, "mean_absolute_difference_as_percent_of_the_mean_size": 19.5, "mean_absolute_difference_in_changes_between_members_as_percent_of_their_mean_size": 9.6}, "LDA against r²SCAN+rVV10": {"on_each_member's_sign": {"agree": 3, "disagree": 0}, "on_each_pair's_order": {"agree": 3, "disagree": 0}, "mean_difference": 10.8, "mean_absolute_difference_as_percent_of_the_mean_size": 4.0, "mean_absolute_difference_in_changes_between_members_as_percent_of_their_mean_size": 10.7}}}]}